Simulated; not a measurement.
{"formula": "Te", "space_group": "P3_121", "property": "relaxed structure and ground state", "method": {"name": "r²SCAN0", "program": "dft", "in_general": "The crystal is relaxed with density functional theory in a plane-wave PAW code, using r²SCAN0, a hybrid of r²SCAN with a quarter of exact exchange, with spin. DFT starts from a learned potential's guess (PET-MAD or PET-OMat) where that lies near the starting structure, and from the starting structure too where the guess goes far. A few collinear magnetic orders are tried wherever a moment survives, and the relaxation keeps the starting symmetry unless such an order lowers it. All this is at 0 K, for perfectly ordered crystals, without zero-point energy, spin–orbit coupling, a Hubbard U or long-range dispersion forces. Here r²SCAN relaxes each crystal first and searches its magnetic orders. r²SCAN0 then relaxes it again on a coarser k-mesh, and its energy is corrected to the usual mesh by the change that r²SCAN shows between the two. In HSE06, where we tested it, that leaves an error of about 2 meV per atom in an insulator, and up to 20 in a metal. Where both functionals give a crystal no moments and a gap of over 0.15 eV, and r²SCAN shows that the coarser mesh displaces its structure, that is corrected in the same way.", "caveats": ["Spin–orbit coupling, which is left out, may narrow this gap. In our tests on 257 tellurides, pooled over methods from PBE and r²SCAN to hybrids and G₀W₀, it took 0.2 eV off the gap in the median, and up to 0.6."]}, "values": {"volume_Å3_per_atom": 38.55, "density_g_per_cm3": 5.5, "formation_energy_eV_per_atom": 0.0, "band_gap_eV": 2.01, "least_direct_gap_eV": 2.15, "magnetic_order": "none"}, "structure": {"cell": {"a": 4.826, "c": 5.733}, "sites": [["Te", "3a", 0.238, 0, "1/3"]], "relaxed_in": "r²SCAN0", "starting_structure": "a measured one from the Crystallography Open Database", "before_relaxation": {"space_group": "P3_121", "cell": {"a": 4.457, "c": 5.929}, "sites": [["Te", "3a", 0.2633, 0, "1/3"]]}}, "measured": ["Measured at an unlisted temperature: a = 4.457 Å and c = 5.929 Å (Cherin and Unger, Acta Crystallographica 23, 670, 1967; COD 2310839). The relaxed volume is 13.4% larger. In the measured cell, the relaxed fractional coordinates put every atom within 0.12 Å of its measured place."], "notes_on_the_results": {"notes": ["Relaxed Te: space group P3_121, 3 atoms in the primitive cell, 38.55 Å³ per atom, 5.50 g/cm³", "Neighbours: Te has 2 Te at 2.76 Å (103° apart).", "The strongest bonds, judged by their lengths, form chains, and the shortest contact between those is Te–Te at 3.78 Å.", "Formation energy: 0.000 eV per atom, from trigonal Te (space group P3_121).", "Magnetism: no moments.", "r²SCAN had relaxed the crystal to 36.42 Å³ per atom.", "Band gap (r²SCAN0): 2.01 eV, indirect, from a point near k = (0.43, 0.13, 0.5) to H. At their nearest, the two edges' k-points lie 0.26 Å⁻¹ apart. The least direct gap is 2.15 eV, at a point near k = (0.35, 0.3, 0.5). Spin–orbit coupling, which is left out, may narrow this gap. In our tests on 257 tellurides, pooled over methods from PBE and r²SCAN to hybrids and G₀W₀, it took 0.2 eV off the gap in the median, and up to 0.6. On this structure r²SCAN's gap is 0.91 eV, and its least direct gap is 1.03 eV. Here k is in the reciprocal axes of the conventional cell."]}, "run_times": {"this_calculation": ["r²SCAN single point, 3 runs (3 atoms): from 4 s (100 k-points) to 8 s (8×8×8 k-mesh) on 4 vCPUs (Intel Xeon), summing to 19 s.", "r²SCAN relaxation, 2 runs (3 atoms): 11 s (240 k-points, 6 steps) and 12 s (448 k-points, 4 steps) on 4 vCPUs (Intel Xeon).", "r²SCAN0 relaxation (3 atoms, 100 k-points, 7 steps): 26 s on 16 vCPUs (AMD EPYC).", "r²SCAN single point with band energies, 3 runs (3 atoms, 100 k-points): from 6 s (bands at 39 k-points) to 8 s (bands at 84 k-points) on 4 vCPUs (Intel Xeon), summing to 20 s.", "r²SCAN0 single point with band energies (3 atoms, 144 k-points, bands at 3 k-points): 17 s on 16 vCPUs (AMD EPYC).", "Together these used 16 vCPU-minutes."]}}